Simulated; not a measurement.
{"formula": "BaCaAu4", "space_group": "P6/mmm", "property": "plasma frequency and Fermi velocity", "method": {"name": "r²SCAN", "program": "The DFT code and BoltzTraP2 26.3.1", "known_error": "In our tests on 28 metals, its plasma frequencies missed the measured ones by 13% in the median and were mostly too high, most of all in the magnets Fe and FeSn, at 1.7 and 2.6 times the measured."}, "notes": ["BoltzTraP2 interpolated the bands from 675 irreducible k-points. The sums over the Fermi surface are at 300 K, without spin–orbit coupling. The plasma frequency is Drude's, unscreened. All electrons are taken to have one mean free path λ, which isn't calculated. Correlations that make electrons heavier are left out."], "structure": {"cell": {"a": 4.766, "c": 7.752}, "sites": [["Ba", "1a", 0, 0, 0], ["Ca", "1b", 0, 0, 0.5], ["Au", "4h", "1/3", "2/3", 0.2915]], "relaxed_in": "r²SCAN", "starting_structure": "a calculated one from the Alexandria database"}, "values": {"plasma_frequency_eV": 4.48, "rms_fermi_velocity_1e5_m_per_s": 8.15, "resistivity_times_mean_free_path_1e-16_ohm_m2": 20.8, "lowest_plasma_frequency_eV": 3.07, "highest_plasma_frequency_eV": 5.04, "resistivity_times_mean_free_path_along_best_axis_1e-16_ohm_m2": 16.7, "resistivity_times_mean_free_path_along_worst_axis_1e-16_ohm_m2": 41.1}, "ground_state": {"method": "r²SCAN", "program": "dft", "energy_above_hull_meV_per_atom": 0, "magnetic_order": "none"}, "notes_on_the_results": {"notes": ["The plasma frequency is 5.04 eV in the ab plane and 3.07 along c, with a root mean square of 4.48. On their own k-mesh, these sums have 0.29 states per eV and atom at the Fermi level.", "The resistivity times λ is 16.7 × 10⁻¹⁶ Ω m² in the ab plane and 41.1 along c, with a harmonic mean of 20.8."]}, "run_times": {"this_property": ["r²SCAN single point with band energies, 2 runs (6 atoms, 320 k-points): 13 s (bands at 56 k-points) and 13 s (bands at 120 k-points) on 4 vCPUs (AMD EPYC).", "r²SCAN single point with band energies, 5 runs (6 atoms, 320 k-points): from 9 s (bands at 320 k-points) to 11 s (bands at 675 k-points) on 16 vCPUs (AMD EPYC), summing to 48 s.", "BoltzTraP2, band interpolation and Boltzmann transport, 4 runs (6 atoms, 4 bands): from 10 s (56 irreducible k-points) to 12 s (280 irreducible k-points) on 4 vCPUs (Intel Xeon), summing to 43 s.", "Together these used 17 vCPU-minutes."]}}